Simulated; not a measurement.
{"formula": "FeIr2", "space_group": "C2/m", "property": "orbital make-up of the electronic states", "method": {"name": "r²SCAN, with Löwdin's projections of the states", "program": "our DFT code", "known_error": "In our tests on 61 crystals, our DFT code and VASP agreed within 0.05 eV on a centre and 1 point on a share nine times in ten, but another choice of orbitals often changes a share by 10 to 60% of itself, and typically moves a centre by 0.1 eV, or by 0.3 for an early metal's d and 0.7 for a metal's p."}, "notes": ["Our DFT code projects the states on free atoms' orbitals, made orthogonal by Löwdin's method, and our own script averages over energy, so counts and shares are approximate.", "A shell's centre is the mean energy of the middle 80% of its filled states, over all its element's atoms, and its marks are the means around their 10% and 90% points. Its count includes its share of the bonds, so a formally empty shell has one too.", "Energies are from the Fermi level, and states are counted down to −12 eV. A shell may have gaps between its marks, so its centre is a mean and needn't be a level. Weight in a distant band can pull a mark far out, and the centre too.", "Densities of states are of both spins, and are converged to about 5%, except beside narrow peaks and in dips. Those at the Fermi level are averaged over about 0.1 eV, so beside a steep edge they take in its tail.", "The rest of the states lies in shells that aren't named, such as most elements' outer s, or in no orbital, as between the atoms. Most metals' empty p shells aren't projected on, so their neighbours' counts and shares take in part of that weight.", "These states are calculated without spin–orbit coupling, which would split Ir 5d.", "The remaining notes are on the crystal's structure and ground state.", "r²SCAN puts the magnetic metals Cr, Fe and Co too low in energy beside many of their compounds, so one that has been made can seem unstable, most of all where that element is among its competing phases.", "r²SCAN can give a metal moments that are too large, or that the real one lacks, and can choose the wrong order."], "structure": {"cell": {"a": 9.765, "b": 2.714, "c": 6.364, "beta": 104.94}, "sites": [["Fe", "4i", 0.032, 0, 0.3036], ["Ir", "4i", 0.31, 0, 0.3669], ["Ir", "4i", 0.3624, 0, 0.9753]], "relaxed_in": "r²SCAN", "starting_structure": "a calculated one from the Alexandria database"}, "values": {"filled_shells": {"Fe 3d": {"electrons_per_atom": 6.5, "centre_eV": -3.48, "lower_mark_eV": -5.8, "upper_mark_eV": -1.0}, "Ir 5d": {"electrons_per_atom": 7.9, "centre_eV": -3.88, "lower_mark_eV": -6.7, "upper_mark_eV": -1.1}}, "states_at_the_fermi_level_per_eV_per_atom": 0.7, "mean_states_per_eV_per_atom_in_ranges_from_the_fermi_level": {"−1.5 to 0 eV": 0.84, "−0.3 to 0 eV": 0.71, "0 to 0.3 eV": 0.86, "0 to 1.5 eV": 1.1}, "shares_at_the_fermi_level_percent": {"Ir 5d": 65, "Fe 3d": 27, "the rest": 8}, "states_at_the_fermi_level_per_eV_per_atom_of_its_element": {"Fe 3d": 0.57, "Ir 5d": 0.68}}, "ground_state": {"method": "r²SCAN", "program": "our DFT code", "energy_above_hull_meV_per_atom": 50, "magnetic_order": "antiferromagnetic"}, "notes_on_the_results": {"notes": ["Within 1.5 eV of the Fermi level the density of states, per eV and atom and averaged over about 0.1 eV, is highest (1.60) at the upper end of that range. Within 1.5 eV of the Fermi level it is lowest (0.67) at −0.05 eV."]}, "run_times": {"this_property": ["Our DFT code, r²SCAN single point with density of states (12 atoms, 14×14×14 k-mesh, 25×25×25 k-mesh for the density of states, spin-polarised): 12 min on 16 vCPUs (AMD EPYC)."]}}